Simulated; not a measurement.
{"formula": "Li3Pd", "space_group": "Fm-3m", "property": "surface energy and work function", "of": {"face": "(1 1 1)", "terminations": ["Li, with Li at 0.89 Å and Pd at 1.77 Å beneath it as cut", "Li, with Pd at 0.89 Å beneath it as cut"]}, "method": {"name": "r²SCAN on a slab", "program": "dft", "known_error": "In our r²SCAN tests, work functions were 0.2 eV too low on average and up to 0.7 (37 faces of 16 crystals), and five elements' mean surface energies within 21% of measurement; compounds' are untested."}, "notes": ["The surface stress is rough: in our test on one face of a metal, it went from 0.8 to 1.9 N/m with the mesh and the thickness.", "The cut breaks 42.9 Li–Li (2.66 to 3.07 Å) and 30.6 Li–Pd (2.66 to 3.07 Å) bonds per nm², for the two new faces together.", "The slab's two sides differ, so its energy and stress are their means, and any pair of numbers is in the order of the terminations.", "The slab is bare and stoichiometric. A learned potential (PET-OMat) chose its cut and starting positions, from which r²SCAN relaxed it, with its middle held. A reconstruction may have been missed, and no other thickness was tried."], "structure": {"cell": {"a": 6.14}, "sites": [["Li", "4a", 0, 0, 0], ["Li", "8c", 0.25, 0.25, 0.25], ["Pd", "4b", 0.5, 0.5, 0.5]], "relaxed_in": "r²SCAN", "starting_structure": "a measured one from the Crystallography Open Database", "slab": {"atoms": 16, "thickness_A": 14.2, "surface_cell": {"a": 4.34, "b": 4.34, "gamma": 120.0}}}, "values": {"mean_surface_energy_J_per_m2": 0.71, "work_function_eV": [2.9, 2.75], "mean_tensile_surface_stress_averaged_over_directions_N_per_m": 0.8, "outer_atoms_move_out_from_slab_middle_A": [{"Li": 0.05}, {"Li": 0.09}]}, "ground_state": {"method": "r²SCAN", "program": "dft", "energy_above_hull_meV_per_atom": 6, "magnetic_order": "none"}, "notes_on_the_results": {"notes": ["Another cut of this face gives 0.7 J/m²."]}, "run_times": {"this_property": ["The learned potential PET-OMat, first guess at the structure, which DFT may not use (4 atoms): 11 s on 4 vCPUs (AMD EPYC).", "The learned potential PET-OMat, screening and relaxations of candidate slabs, 3 runs (at most 112 atoms): from 18 s (1 face) to 3.4 min (8 faces) on 16 vCPUs, summing to 4.5 min.", "r²SCAN relaxation in a fixed cell, 2 runs (cell with vacuum): 14 s (20 atoms, 81 k-points, 4 steps) and 20 s (28 atoms, 54 k-points, 5 steps) on 16 vCPUs (AMD EPYC).", "r²SCAN single point, 2 runs (cell with vacuum): 11 s (20 atoms, 169 k-points) and 17 s (28 atoms, 117 k-points) on 16 vCPUs (AMD EPYC).", "r²SCAN single point (4 atoms, 3,718 k-points): 24 s on 4 vCPUs (AMD EPYC).", "r²SCAN single point, 7 runs: from 15 s (16 atoms, 169 k-points, cell with vacuum) to 75 s (40 atoms, 91 k-points, cell with vacuum) on 4 vCPUs, summing to 4.7 min.", "r²SCAN relaxation in a fixed cell (16 atoms, 81 k-points, cell with vacuum, 4 steps): 17 s on 4 vCPUs (Intel Xeon 6975P-C).", "r²SCAN relaxation in a fixed cell, 2 runs (45 k-points, cell with vacuum, 5 steps): 35 s (40 atoms) and 39 s (32 atoms) on 16 vCPUs (AMD EPYC).", "Together these used 2.2 vCPU-hours.", "These runs were for 5 cuts of its faces together."]}}